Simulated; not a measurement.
{"formula": "AgInGeSe4", "space_group": "I-4", "property": "Pockels effect", "method": {"name": "r²SCAN perturbation theory for χ⁽²⁾, the Raman tensors and the Born charges, and r²SCAN+rVV10 finite displacements for the vibrations at Γ, in a clamped cell at 0 K and at low optical frequency", "program": "The DFT code, with our own scripts for combining those by Veithen, Gonze and Ghosez's formula", "known_error": "In our tests on three crystals whose gaps in r²SCAN are under 1.5 eV, CdSe's r was 0.9 times the measured one, GaAs's 1.4 times, and CuCl's had the wrong sign."}, "notes": ["r is in Voigt's notation, with x, y and z along a, b and c. Symmetry gives the entries that aren't listed, and all change sign in the inverted crystal.", "Each largest value is over all polarisations of the light and directions of the field. The field's sense, which isn't given, is the one that makes r positive, and its parts' signs follow that.", "A field E changes the refractive index n by −n³rE/2.", "The remaining notes are on the crystal's structure and ground state.", "r²SCAN+rVV10 puts Cu's and Ag's filled d levels too high, so such a compound's gap is typically 0.6 to 1.1 eV too narrow, and can close."], "caution": "The crystal's structure or ground state is in some doubt; see the notes after the results.", "structure": {"cell": {"a": 6.02, "c": 10.547}, "sites": [["Ag", "2a", 0, 0, 0], ["In", "2b", 0, 0, 0.5], ["Ge", "2c", 0, 0.5, 0.25], ["Se", "8g", 0.2435, 0.2524, 0.356]], "relaxed_in": "r²SCAN+rVV10", "starting_structure": "a calculated one from the Alexandria database"}, "values": {"largest_r_pm_per_V": 6.65, "largest_n3r_pm_per_V": 126, "largest_n3r_over_the_permittivity_along_the_field_pm_per_V": 12.6, "of_the_largest_r": {"light_polarised": "at θ = 48° from z and φ = −35° from x", "field": "at θ = 71° from z and φ = −40° from x", "electrons_part_pm_per_V": 4.13, "ions_part_pm_per_V": 2.52, "clamped_permittivity_along_the_field": 10.0, "vibrations_that_give_most": [{"frequency_cm-1": 43, "part_pm_per_V": 1.82, "kinetic_energy": "47% on Se and 43% on Ag"}, {"frequency_cm-1": 83, "part_pm_per_V": 0.53, "kinetic_energy": "39% on Se, 35% on In, 16% on Ge and 11% on Ag"}]}, "r_pm_per_V": {"r41": 6.11, "r63": 3.73, "r51": -1.59, "r13": -1.3}, "electrons_parts_pm_per_V": {"r41": 3.35, "r63": 3.41, "r51": -1.67, "r13": -1.7}, "ions_parts_pm_per_V": {"r41": 2.76, "r63": 0.32, "r51": 0.09, "r13": 0.41}, "refractive_indices_for_light_polarised": {"across c": 2.655, "along c": 2.678}}, "ground_state": {"method": "r²SCAN+rVV10", "program": "dft", "energy_above_hull_meV_per_atom": 19, "magnetic_order": "none"}, "notes_on_the_results": {"notes": ["The electrons' response keeps r²SCAN's own gap, which is about 1.5 eV on its k-mesh, though a mesh can miss the band edges. The cell is clamped, as above its acoustic resonances, so the part that a piezoelectric strain adds is left out.", "The product n³r is largest for about the same light and field as r.", "The ratio of n³r to the clamped permittivity along the field is largest for about the same light and field as r.", "The remaining notes are on the crystal's structure and ground state.", "The crystal lies 19 meV per atom above another structure of this formula, one from the Materials Project in space group I-4 too but with its atoms arranged differently."]}, "run_times": {"this_property": ["r²SCAN DFPT Raman tensors and χ⁽²⁾ with their ground state (7 atoms, 4×4×4 k-mesh, 6×6×6 k-mesh for the density and further k-points of its own for the field's response): 10 min on 16 vCPUs (Intel Xeon).", "r²SCAN+rVV10 finite-difference Γ-point phonons with their ground state (7 atoms, 5×5×5 k-mesh): 45 s on 16 vCPUs (AMD EPYC).", "r²SCAN DFPT permittivity and Born charges with their ground state (7 atoms, 5×5×5 k-mesh, further k-points of its own for the field's response): 23 s on 16 vCPUs (AMD EPYC).", "Together these used 3.1 vCPU-hours."]}}